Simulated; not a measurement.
{"formula": "YInS2", "space_group": "R3m", "property": "Seebeck coefficient against doping and temperature", "of": {"carriers": "electrons"}, "method": {"name": "Boltzmann equation at a constant relaxation time, on HSE06's bands with spin–orbit coupling, as our own script fitted them to its levels and r²SCAN's", "program": "The DFT code and BoltzTraP2 26.3.1", "known_error": "In our only tests with gaps over 1 eV in r²SCAN, on three oxides and TiCoSb, whose gaps reach 2.2 eV, it fell short of all 14 measured coefficients, typically by a third."}, "notes": ["BoltzTraP2 interpolated the bands from 289 k-points that symmetry leaves distinct, and misses further points near the edges by about 1 meV.", "Each mass is that of one parabolic band with as many electrons and the same conductivity or Seebeck coefficient.", "The values without an axis are for grains of all orientations side by side.", "While one sign of carrier conducts, the coefficient depends on how the relaxation time changes with energy, and not on its length. The second set of values has scattering in proportion to the density of states, which in doped crystals missed measurements by more, nearly always falling short, and sometimes had the wrong sign.", "Doping only moves the Fermi level in the static crystal's bands, which is crude at 10²¹ per cm³. Phonon drag and polarons are left out, and whether the crystal can be so doped or so heated isn't calculated."], "caution": "Some of these results are doubtful; see the notes after them.", "structure": {"cell": {"a": 3.946, "c": 22.658}, "sites": [["Y", "3a", 0, 0, 0], ["In", "3a", 0, 0, 0.1708], ["S", "3a", 0, 0, 0.3986], ["S", "3a", 0, 0, 0.5976]], "relaxed_in": "r²SCAN+rVV10", "starting_structure": "a calculated one from the Alexandria database"}, "values": {"net_doping_per_cm3": [1e+18, 1e+19, 1e+20, 1e+21], "seebeck_coefficient_microvolt_per_K": {"300 K": [-570, -374, -200, -98], "600 K": [-711, -513, -321, -154], "900 K": [-768, -571, -374, -186]}, "seebeck_coefficient_with_scattering_by_density_of_states_microvolt_per_K": {"300 K": [-482, -286, -104, -24], "600 K": [-605, -407, -216, -87], "900 K": [-677, -491, -298, -142]}, "seebeck_coefficient_by_axis_microvolt_per_K": {"a": {"300 K": [-581, -385, -211, -106], "600 K": [-723, -525, -332, -161], "900 K": [-778, -580, -383, -193]}, "c": {"300 K": [-542, -345, -166, -61], "600 K": [-662, -464, -271, -108], "900 K": [-716, -521, -325, -141]}}, "conductivity_over_relaxation_time_1e18_per_ohm_m_s": {"300 K": [0.045, 0.44, 4.0, 27], "600 K": [0.031, 0.3, 3.0, 25], "900 K": [0.025, 0.25, 2.5, 22]}, "conductivity_over_relaxation_time_by_axis_1e18_per_ohm_m_s": {"a": {"300 K": [0.048, 0.48, 4.5, 34], "600 K": [0.037, 0.37, 3.6, 32], "900 K": [0.032, 0.32, 3.1, 29]}, "c": {"300 K": [0.037, 0.36, 3.1, 13], "600 K": [0.018, 0.18, 1.7, 11], "900 K": [0.012, 0.12, 1.1, 8.6]}}, "undoped_seebeck_coefficient_microvolt_per_K": {"900 K": 383}, "undoped_seebeck_coefficient_with_scattering_by_density_of_states_microvolt_per_K": {"900 K": 803}, "undoped_seebeck_coefficient_by_axis_microvolt_per_K": {"a": {"900 K": 63}, "c": {"900 K": 728}}, "undoped_conductivity_over_relaxation_time_1e18_per_ohm_m_s": {"900 K": 0.0011}, "undoped_conductivity_over_relaxation_time_by_axis_1e18_per_ohm_m_s": {"a": {"900 K": 0.00087}, "c": {"900 K": 0.0016}}, "undoped_carriers_of_each_sign_per_cm3": {"900 K": 1.1e+16}, "fermi_level_above_the_conduction_band_bottom_eV": {"300 K": [-0.1, -0.04, 0.03, 0.13], "600 K": [-0.29, -0.17, -0.05, 0.1], "900 K": [-0.5, -0.32, -0.14, 0.06]}, "conductivity_mass_in_electron_masses": {"300 K": [0.63, 0.64, 0.7, 1.0], "600 K": [0.92, 0.92, 0.95, 1.1], "900 K": [1.1, 1.1, 1.1, 1.3]}, "seebeck_mass_in_electron_masses": {"300 K": [1.8, 1.8, 2.1, 3.5], "600 K": [2.7, 2.7, 2.8, 3.2], "900 K": [2.8, 2.8, 2.8, 2.8]}, "highest_power_factor_over_relaxation_time_1e10_W_per_m_K2_s": {"300 K": 27, "600 K": 58, "900 K": 78}, "doping_at_that_power_factor_per_cm3": {"300 K": 9e+20, "600 K": 1e+21, "900 K": 1e+21}, "seebeck_coefficient_at_that_power_factor_microvolt_per_K": {"300 K": -102, "600 K": -154, "900 K": -186}, "gap_of_these_bands_eV": 1.46}, "ground_state": {"method": "r²SCAN+rVV10", "program": "dft", "energy_above_hull_meV_per_atom": 84, "magnetic_order": "none"}, "notes_on_the_results": {"notes": ["The bands are r²SCAN's, corrected by a fit to HSE06's own levels at 60 k-points. Near the edges the fit misses a point that is left out of it by about 1 meV, on average.", "The bands have a gap of 1.46 eV, against a gap of 1.12 eV in r²SCAN with spin–orbit coupling.", "Within 0.3 eV of their bottom, the conduction bands have minima at the zone-boundary point k = (0, 0.5, 1) (3 valleys) and at a point near k = (0.44, 0.13, 0.5) (6 valleys, in one spin–orbit branch, 0.09 eV higher). Here k is in the reciprocal axes of the conventional cell. Valleys with a barrier of under 15 meV between them count as one. Where the coupling parts the spins, a valley that is named for a point may lie beside it.", "At 900 K and light doping, the undoped crystal's own electrons and holes shrink the second set's values, which then hang on the gap.", "The undoped values hang on the gap, and the coefficient above all on the assumption that electrons and holes have the same relaxation time. At 900 K they hold only for a perfect crystal, since a real one's defects can outnumber so few carriers. At 900 K the coefficient can be tens of μV/K off, since the sums count no state over 18 kT from the Fermi level. At 300 and 600 K the gap is too wide for the sums to give them.", "The highest power factor is sought among the dopings of 10¹⁷ to 10²¹ per cm³ that give the coefficient the carriers' own sign, and leave the Fermi level within 0.5 eV of the gap. At 600 and 900 K it is still rising at one of those limits.", "The remaining notes are on the crystal's structure and ground state.", "Another structure of this formula, one built by analogy with a form of TlYS₂, in space group R-3m, lies 19 meV per atom below the crystal.", "At its size, the gap in r²SCAN+rVV10 is typically 20 to 40% too narrow, by our tests, and can be under half the real one."]}, "run_times": {"this_property": ["r²SCAN single point, 2 runs (4 atoms): 5 s (100 k-points) and 8 s (400 k-points) on 4 vCPUs (AMD EPYC).", "r²SCAN single point with band energies, 2 runs (4 atoms, 100 k-points): 6 s (bands at 21 k-points) and 8 s (bands at 80 k-points) on 4 vCPUs (AMD EPYC).", "r²SCAN+SOC single point with band energies, 5 runs (4 atoms, 100 k-points): from 9 s (bands at 12 k-points) to 20 s (bands at 50 k-points) on 4 vCPUs (Intel Xeon), summing to 67 s.", "r²SCAN+SOC single point with band energies, 2 runs (4 atoms, 100 k-points): 11 s (bands at 163 k-points) and 11 s (bands at 104 k-points) on 16 vCPUs (Intel Xeon).", "Gaussian-process model of a hybrid's correction to the bands, 3 runs: 1 s each on 4 vCPUs (AMD EPYC), summing to 3 s.", "HSE06+SOC single point with band energies, 2 runs (4 atoms, 81 k-points, light settings): 42 s (bands at 28 k-points) and 1.9 min (bands at 20 k-points) on 16 vCPUs.", "BoltzTraP2, band interpolation and Boltzmann transport (4 atoms, 6 bands, 289 irreducible k-points): 14 s on 4 vCPUs (AMD EPYC).", "BoltzTraP2, band interpolation and search for valleys (4 atoms, 6 bands, 289 irreducible k-points): 13 s on 4 vCPUs (AMD EPYC).", "Together these used 55 vCPU-minutes."]}}